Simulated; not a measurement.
{"formula": "ZrNb3Sn2C2", "space_group": "P3m1", "property": "plasma frequency and Fermi velocity", "method": {"name": "r²SCAN", "program": "The DFT code and BoltzTraP2 26.3.1", "known_error": "In our tests on 28 metals, its plasma frequencies missed the measured ones by 13% in the median and were mostly too high, most of all in the magnets Fe and FeSn, at 1.7 and 2.6 times the measured."}, "notes": ["BoltzTraP2 interpolated the bands from 198 irreducible k-points. The sums over the Fermi surface are at 300 K, without spin–orbit coupling. The plasma frequency is Drude's, unscreened. All electrons are taken to have one mean free path λ, which isn't calculated. Correlations that make electrons heavier are left out."], "structure": {"cell": {"a": 3.275, "c": 14.086}, "sites": [["Zr", "1a", 0, 0, 0], ["Nb", "1a", 0, 0, 0.3373], ["Nb", "1b", "1/3", "2/3", 0.4986], ["Nb", "1b", "1/3", "2/3", 0.8256], ["Sn", "1a", 0, 0, 0.6623], ["Sn", "1b", "1/3", "2/3", 0.1737], ["C", "1c", "2/3", "1/3", 0.4179], ["C", "1c", "2/3", "1/3", 0.9082]], "relaxed_in": "r²SCAN", "starting_structure": "a calculated one from the Open Quantum Materials Database"}, "values": {"plasma_frequency_eV": 4.8, "rms_fermi_velocity_1e5_m_per_s": 5.22, "resistivity_times_mean_free_path_1e-16_ohm_m2": 13.3, "lowest_plasma_frequency_eV": 2.77, "highest_plasma_frequency_eV": 5.54, "resistivity_times_mean_free_path_along_best_axis_1e-16_ohm_m2": 10.3, "resistivity_times_mean_free_path_along_worst_axis_1e-16_ohm_m2": 32.3}, "ground_state": {"method": "r²SCAN", "program": "dft", "energy_above_hull_meV_per_atom": 8, "magnetic_order": "none"}, "notes_on_the_results": {"notes": ["The plasma frequency is 5.54 eV in the ab plane and 2.77 along c, with a root mean square of 4.80. On their own k-mesh, these sums have 0.53 states per eV and atom at the Fermi level.", "The resistivity times λ is 10.3 × 10⁻¹⁶ Ω m² in the ab plane and 32.3 along c, with a harmonic mean of 13.3."]}, "run_times": {"this_property": ["r²SCAN single point with band energies (8 atoms, 432 k-points, bands at 88 k-points): 21 s on 4 vCPUs (AMD EPYC).", "r²SCAN single point with band energies, 2 runs (8 atoms, 432 k-points): 10 s (bands at 198 k-points) and 16 s (bands at 320 k-points) on 16 vCPUs (AMD EPYC).", "BoltzTraP2, band interpolation and Boltzmann transport, 2 runs (8 atoms, 6 bands): 8 s (88 irreducible k-points) and 8 s (198 irreducible k-points) on 4 vCPUs (AMD EPYC).", "Together these used 9.4 vCPU-minutes."]}}